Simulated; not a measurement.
{"formula": "Bi2Ru2O7", "space_group": "Fd-3m", "property": "magnetic ordering temperature, exchange couplings and magnons", "method": {"name": "r²SCAN linear response, with a classical Monte Carlo", "program": "The DFT code and UppASD 6.0.2"}, "notes": ["These values belong to the calculated collinear order, which may well not be the real one, and another order would have others.", "The spins are turned slightly, with all the electrons free to relax, and the energy is mapped on E = −Σ J e·e over pairs of unit vectors, so a positive J favours parallel spins.", "The model leaves out anisotropy, which can hold a collinear order against a small gain.", "The Curie–Weiss temperature is much rougher than an ordering temperature, and can have the wrong sign where couplings compete.", "A coupling's neighbours are the number of such pairs that an atom of its first site has, on average.", "An element's sites are numbered as they come in the structure.", "The values leave out spin–orbit coupling.", "The remaining notes are on the crystal's structure and ground state.", "Without a U, r²SCAN can turn an insulating oxide or halide with moments into a metal.", "The magnetic orders were compared without spin–orbit coupling, which is strong on Ru, and can change which is lowest.", "r²SCAN can give a metal moments that are too large, or that the real one lacks, and can choose the wrong order."], "caution": "Some of these results are doubtful; see the notes after them.", "values": {"neel_temperature_K": null, "mean_field_temperature_K": null, "curie_weiss_temperature_K": -495, "model_keeps_the_order": false, "magnon_bandwidth_meV": null, "mean_spins_with_what_they_induce_μB": {"Ru": 1.6}, "chief_couplings": [{"pair": "Ru–Ru", "distance_Å": 3.65, "neighbours": 4, "spins": "opposed", "J_meV": -21.9}, {"pair": "Ru–Ru", "distance_Å": 3.65, "neighbours": 2, "spins": "parallel", "J_meV": -6.0}, {"pair": "Ru–Ru", "distance_Å": 6.33, "neighbours": 8, "spins": "opposed", "J_meV": -1.2}, {"pair": "Ru–Ru", "distance_Å": 6.33, "neighbours": 4, "spins": "parallel", "J_meV": -0.4}, {"pair": "Ru–Ru", "distance_Å": 7.31, "neighbours": 2, "spins": "parallel", "J_meV": -7.0}, {"pair": "Ru–Ru", "distance_Å": 7.31, "neighbours": 6, "spins": "parallel", "J_meV": 6.0}, {"pair": "Ru–Ru", "distance_Å": 7.31, "neighbours": 4, "spins": "parallel", "J_meV": -4.8}, {"pair": "Ru–Ru", "distance_Å": 8.17, "neighbours": 12, "spins": "67% opposed", "J_meV": -1.0}]}, "structure": {"origin_choice": 2, "cell": {"a": 10.333}, "sites": [["Bi", "16c", 0, 0, 0], ["Ru", "16d", 0.5, 0.5, 0.5], ["O", "8a", 0.125, 0.125, 0.125], ["O", "48f", 0.4221, 0.125, 0.125]], "relaxed_in": "r²SCAN", "starting_structure": "a calculated one from the Materials Project"}, "measured": ["Measurements find no magnetic order, down to 5 K, by magnetic susceptibility, on a polycrystal (Haas et al., arXiv:cond-mat/0205519, 2002)."], "ground_state": {"method": "r²SCAN", "program": "dft", "energy_above_hull_meV_per_atom": 8, "magnetic_order": "antiferromagnetic"}, "notes_on_the_results": {"notes": ["An oxide or a halide without a gap is often a false metal, whose couplings can be far from the real crystal's.", "In this calculation it is a metal. The moment on O2 (0.13 μB) counts as induced, and not as a spin. Induced moments are by Hirshfeld's partitioning.", "All of one atom's couplings add up to: Ru +87.8 meV. In such a sum each counts as positive where it favours this order. The model fades them out between 12 and 24 Å, and each sum is of the faded ones, though the chief couplings are given whole. Pairs that the crystal's symmetry relates have different couplings in this order, which no Heisenberg model on a rigid lattice would give. The couplings are therefore averaged for all but the magnons, and then add up to: Ru +39.8 meV. In the model, parallel spins lie 84 meV per spin above this order, with the structure held.", "Cooled in UppASD, the model ends in a spiral or canted state, 6.3 meV per spin below this order. That gain is 24.1% of the cooled state's energy. In that state the Ru–Ru pairs at 3.65 Å that are opposed in this order have a mean cosine of −0.50, and the Ru–Ru pairs at 7.31 Å that are parallel in this order have a mean cosine of +0.06.", "In a classical Monte Carlo (UppASD) the cooled state orders at 58 K, against 203 K in mean field. Since that state isn't the collinear order that was calculated, neither of its temperatures is given as a value. Couplings from small turns may not hold so far from the calculated order, so they suggest only that turning some spins would lower it.", "The response is on a k-mesh of 343 points, with a smearing of 0.1 eV.", "A metal's distant couplings converge slowly. In our test on 142 metals of up to 16 atoms, by the force theorem, a k-mesh 1.5 times as fine, with the couplings faded out by 36 Å, changed the mean-field temperature by a median 1%. It changed those stiffnesses and magnon speeds that we would give as values by a median 3%, and one in ten by over 14%, and it reversed the order's stability against small turns in 9 of the metals.", "The remaining notes are on the crystal's structure and ground state.", "Two compounds that might be among its lowest competing phases, Bi₁₅Ru₁₆O₅₅ (from the Materials Project, space group Cm, with 172 atoms in its primitive cell) and Bi₁₆Ru₁₆O₅₅ (from the Materials Project, space group R-3m, with 174 atoms in its primitive cell), went uncalculated, so the energy above the hull may be too low.", "In its magnetic order, a distortion shifts atoms by up to 0.01 Å, which is averaged out in the structure that is given."]}, "run_times": {"this_property": ["r²SCAN single point (22 atoms, 75 k-points, spin-polarised, light settings): 11 s on 16 vCPUs (AMD EPYC).", "r²SCAN single point with exchange couplings (22 atoms, 7×7×7 k-mesh, spin-polarised): 4.8 min on 16 vCPUs (Intel Xeon).", "UppASD, classical Heisenberg Monte Carlo temperature scan with the model's ground state and spin waves (4 spins and 1,684 couplings per cell, supercells of some thousands of spins): 18 min on 2 vCPUs (Intel Xeon).", "Together these used 1.9 vCPU-hours."]}}